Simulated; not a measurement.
{"formula": "Nb3Fe", "space_group": "Pm-3n", "property": "plasma frequency and Fermi velocity", "method": {"name": "r²SCAN", "program": "The DFT code and BoltzTraP2 26.3.1", "known_error": "In our tests on 28 metals, its plasma frequencies missed the measured ones by 13% in the median and were mostly too high, most of all in the magnets Fe and FeSn, at 1.7 and 2.6 times the measured."}, "notes": ["BoltzTraP2 interpolated the bands from 195 irreducible k-points. The sums over the Fermi surface are at 300 K, without spin–orbit coupling. The plasma frequency is Drude's, unscreened. All electrons are taken to have one mean free path λ, which isn't calculated. Correlations that make electrons heavier are left out.", "These are the figures of the magnetic order that is given, and can change much with that order.", "The remaining notes are on the crystal's structure and ground state.", "r²SCAN puts the magnetic metals Cr, Fe and Co too low in energy beside many of their compounds, so one that has been made can seem unstable, most of all where that element is among its competing phases.", "r²SCAN can give a metal moments that are too large, or that the real one lacks, and can choose the wrong order."], "structure": {"cell": {"a": 5.101}, "sites": [["Nb", "6c", 0.25, 0, 0.5], ["Fe", "2a", 0, 0, 0]], "relaxed_in": "r²SCAN", "starting_structure": "a calculated one from the Alexandria database"}, "values": {"plasma_frequency_eV": 2.27, "rms_fermi_velocity_1e5_m_per_s": 2.02, "resistivity_times_mean_free_path_1e-16_ohm_m2": 21.0}, "ground_state": {"method": "r²SCAN", "program": "dft", "energy_above_hull_meV_per_atom": 43, "magnetic_order": "antiferromagnetic"}, "notes_on_the_results": {"notes": ["On their own k-mesh, these sums have 0.80 states per eV and atom at the Fermi level."]}, "run_times": {"this_property": ["r²SCAN single point with band energies, 7 runs (16 atoms, 7×7×7 k-mesh, spin-polarised): from 23 s (bands at 20 k-points) to 2.4 min (bands at 320 k-points) on 16 vCPUs, summing to 8.9 min.", "BoltzTraP2, band interpolation and Boltzmann transport, 4 runs (16 atoms, 22 bands): from 8 s (20 irreducible k-points) to 12 s (195 irreducible k-points) on 4 vCPUs (AMD EPYC), summing to 38 s.", "Together these used 2.4 vCPU-hours."]}}